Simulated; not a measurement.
{"formula": "Ag2PdGaF6", "space_group": "P-1", "property": "band gap", "method": {"name": "HSE06, without phonons or spin–orbit coupling", "program": "dft", "known_error": "In our one test on a magnet of a 4d or 5d metal HSE06's gap was about 2 eV wider than the measured one, and in 44 magnetic insulators of 3d metals it missed by 0.7 eV on average."}, "notes": ["Whether the gap is direct is judged in the zone of the magnetic cell, which is twice as large as the crystal's primitive cell and folds its bands.", "The remaining notes are on the crystal's structure and ground state.", "r²SCAN can choose the wrong magnetic order, or give one to a crystal that really has none."], "structure": {"cell": {"a": 5.138, "b": 5.361, "c": 5.545, "alpha": 64.87, "beta": 74.03, "gamma": 88.67}, "sites": [["Ag", "2i", 0.1949, 0.8107, 0.4803], ["Pd", "1a", 0, 0, 0], ["Ga", "1e", 0.5, 0.5, 0], ["F", "2i", 0.2326, 0.3816, 0.8838], ["F", "2i", 0.2489, 0.4284, 0.3418], ["F", "2i", 0.4019, 0.8714, 0.8316]], "relaxed_in": "r²SCAN", "starting_structure": "a calculated one from the Alexandria database"}, "values": {"band_gap_eV": 2.22, "gap_type": "indirect", "least_direct_gap_eV": 2.38, "sizes_of_the_largest_moments_within_atomic_spheres_μB": {"Pd": 0.81}}, "ground_state": {"method": "r²SCAN", "program": "dft", "energy_above_hull_meV_per_atom": 59, "band_gap_eV": 1.11, "magnetic_order": "antiferromagnetic"}, "run_times": {"this_property": ["HSE06 single point with band energies (20 atoms, 32 k-points, bands at 4 k-points, spin-polarised): 52 s on 16 vCPUs (AMD EPYC)."]}}